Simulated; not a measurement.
{"formula": "Ni4B3", "space_group": "Pnma", "property": "relaxed structure and ground state", "method": {"name": "vdW-DF2", "program": "VASP 6.6.1", "in_general": "The crystal is relaxed with density functional theory in VASP, a plane-wave PAW code, using vdW-DF2, a nonlocal van der Waals functional, with spin. DFT starts from a learned potential's guess (PET-MAD or PET-OMat) where that lies near the starting structure, and from the starting structure too where the guess goes far. A few collinear magnetic orders are tried wherever a moment survives, and the relaxation keeps the starting symmetry unless such an order lowers it. All this is at 0 K, for perfectly ordered crystals, without zero-point energy, spin–orbit coupling or a Hubbard U. VASP gives the energies, forces and stresses, and our own optimiser moves the atoms and the cell, with the stress corrected for the finite cutoff."}, "structure": {"cell": {"a": 12.262, "b": 3.028, "c": 6.782}, "sites": [["Ni", "4c", 0.0473, 0.25, 0.2523], ["Ni", "4c", 0.1263, 0.25, 0.6824], ["Ni", "4c", 0.3023, 0.25, 0.8894], ["Ni", "4c", 0.3488, 0.25, 0.5049], ["B", "4c", 0.0229, 0.25, 0.945], ["B", "4c", 0.244, 0.25, 0.1932], ["B", "4c", 0.4656, 0.25, 0.9783]], "relaxed_in": "vdW-DF2", "starting_structure": "a measured one from the Crystallography Open Database", "before_relaxation": {"space_group": "Pnma", "cell": {"a": 11.954, "b": 2.982, "c": 6.568}, "sites": [["Ni", "4c", 0.0503, 0.25, 0.249], ["Ni", "4c", 0.1244, 0.25, 0.6675], ["Ni", "4c", 0.2998, 0.25, 0.8788], ["Ni", "4c", 0.3516, 0.25, 0.4912], ["B", "4c", 0.0315, 0.25, 0.9328], ["B", "4c", 0.2435, 0.25, 0.1792], ["B", "4c", 0.4644, 0.25, 0.9815]]}}, "values": {"volume_Å3_per_atom": 8.99, "density_g_per_cm3": 7.05, "formation_energy_eV_per_atom": -0.086, "band_gap_eV": 0.0, "magnetic_order": "none"}, "measured": ["Measured at an unlisted temperature: a = 11.954 Å, b = 2.982 Å and c = 6.568 Å (Acta Chemica Scandinavica, 1967; COD 1510943). The relaxed volume is 7.5% larger. In the measured cell, the relaxed fractional coordinates put every atom within 0.13 Å of its measured place. One B atom's 2 nearest B in the measured crystal lie at a mean of 1.89 Å, and in the relaxed one the same atoms lie at a mean of 1.78 Å. Either the calculation or the measurement may be at fault, since published coordinates are often much less sure than the cell."], "notes_on_the_results": {"notes": ["Relaxed Ni₄B₃: space group Pnma, 28 atoms in the primitive cell, 8.99 Å³ per atom, 7.05 g/cm³", "Neighbours: Ni1 has 7 B at 2.08 to 2.44 Å and 6 Ni (2 at 2.56, 2 at 2.59 and 2 at 2.65 Å). Ni2 and Ni4 have 6 B at 2.16 to 2.47 Å and 7 Ni at 2.52 to 2.68 Å. Ni3 has 4 B (3 at 2.09 and 1 at 2.18 Å) and 8 Ni at 2.52 to 2.67 Å. B1 and B3 have 2 B at 1.76 to 1.78 Å (117 to 119° apart) and 7 Ni at 2.08 to 2.34 Å. B2 has 9 Ni at 2.09 to 2.47 Å.", "Formation energy: −0.086 eV per atom, from ferromagnetic fcc Ni (space group Fm-3m) and α-rhombohedral B (space group R-3m).", "Magnetism: no moments. No lower state came from starting with parallel or opposed spins.", "Band gap (vdW-DF2): none, so it is a metal. The density of states at the Fermi level, averaged over about 0.1 eV, is 0.42 per eV per atom."]}, "run_times": {"this_calculation": ["The learned potential PET-OMat, first guess at the structure, which DFT may not use (28 atoms): 8 s on 4 vCPUs (Intel Xeon).", "VASP, vdW-DF2 single point, 11 runs: from 2.0 min (28 atoms, 96 k-points, light settings) to 33 min (56 atoms, 72 k-points, spin-polarised, light settings) on 32 vCPUs, summing to 87 min.", "The learned potential PET-OMat, finite-difference Hessian to precondition DFT's relaxation (28 atoms): 10 s on 4 vCPUs (Intel Xeon).", "VASP, vdW-DF2 relaxation (28 atoms, 80 k-points, 5 steps): 18 min on 32 vCPUs (AMD EPYC).", "VASP, vdW-DF2 single point with band energies (28 atoms, 168 k-points, bands at 112 k-points): 17 min on 32 vCPUs (AMD EPYC).", "Together these used 65 vCPU-hours."]}}